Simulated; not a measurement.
{"formula": "TiPt4Zn2Ga", "space_group": "P4/mmm", "property": "plasma frequency and Fermi velocity", "method": {"name": "r²SCAN", "program": "The DFT code and BoltzTraP2 26.3.1", "known_error": "In our tests on 28 metals, its plasma frequencies missed the measured ones by 13% in the median and were mostly too high, most of all in the magnets Fe and FeSn, at 1.7 and 2.6 times the measured."}, "notes": ["BoltzTraP2 interpolated the bands from 420 irreducible k-points. The sums over the Fermi surface are at 300 K, without spin–orbit coupling. The plasma frequency is Drude's, unscreened. All electrons are taken to have one mean free path λ, which isn't calculated. Correlations that make electrons heavier are left out."], "structure": {"cell": {"a": 4.561, "c": 5.649}, "sites": [["Ti", "1a", 0, 0, 0], ["Pt", "4i", 0, 0.5, 0.2535], ["Zn", "1b", 0, 0, 0.5], ["Zn", "1c", 0.5, 0.5, 0], ["Ga", "1d", 0.5, 0.5, 0.5]], "relaxed_in": "r²SCAN", "starting_structure": "a calculated one from the Open Quantum Materials Database"}, "values": {"plasma_frequency_eV": 5.23, "rms_fermi_velocity_1e5_m_per_s": 6.98, "resistivity_times_mean_free_path_1e-16_ohm_m2": 12.9, "lowest_plasma_frequency_eV": 1.34, "highest_plasma_frequency_eV": 6.33, "resistivity_times_mean_free_path_along_best_axis_1e-16_ohm_m2": 8.78, "resistivity_times_mean_free_path_along_worst_axis_1e-16_ohm_m2": 194}, "ground_state": {"method": "r²SCAN", "program": "dft", "energy_above_hull_meV_per_atom": 61, "magnetic_order": "none"}, "notes_on_the_results": {"notes": ["The plasma frequency is 6.33 eV in the ab plane and 1.34 along c, with a root mean square of 5.23. On their own k-mesh, these sums have 0.32 states per eV and atom at the Fermi level.", "The resistivity times λ is 8.78 × 10⁻¹⁶ Ω m² in the ab plane and 194 along c, with a harmonic mean of 12.9."]}, "run_times": {"this_property": ["r²SCAN single point with band energies, 2 runs (8 atoms, 360 k-points): 12 s (bands at 70 k-points) and 14 s (bands at 165 k-points) on 4 vCPUs (AMD EPYC).", "r²SCAN single point with band energies, 3 runs (8 atoms, 360 k-points): from 10 s (bands at 420 k-points) to 15 s (bands at 320 k-points) on 16 vCPUs (AMD EPYC), summing to 36 s.", "BoltzTraP2, band interpolation and Boltzmann transport, 3 runs (8 atoms, 4 bands): from 5 s (165 irreducible k-points) to 7 s (420 irreducible k-points) on 4 vCPUs (AMD EPYC), summing to 18 s.", "Together these used 13 vCPU-minutes."]}}